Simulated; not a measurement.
{"formula": "Ba5Cd2Sb4O2", "space_group": "C2/m", "property": "dielectric response", "method": {"name": "r²SCAN perturbation theory for the field, and r²SCAN+rVV10 finite displacements for the vibrations, at 0 K", "program": "dft", "known_error": "In our tests against measurements, in r²SCAN, electronic permittivities were typically 5% off (81 crystals)."}, "notes": ["The values leave out spin–orbit coupling."], "caution": "Some of these results are doubtful; see the notes after them.", "structure": {"cell": {"a": 17.197, "b": 4.945, "c": 12.218, "beta": 132.47}, "sites": [["Ba", "2a", 0, 0, 0], ["Ba", "4i", 0.0268, 0, 0.7043], ["Ba", "4i", 0.3021, 0, 0.6507], ["Cd", "4i", 0.2612, 0, 0.1239], ["Sb", "4i", 0.3649, 0, 0.0097], ["Sb", "4i", 0.3926, 0, 0.4348], ["O", "4i", 0.126, 0, 0.3062]], "relaxed_in": "r²SCAN+rVV10", "starting_structure": "a measured one from the Crystallography Open Database"}, "values": {"static_permittivity": null, "electronic_permittivity": null, "ionic_permittivity": null, "refractive_index": null, "principal_refractive_indices": null, "birefringence": null, "reflectance_below_the_gap": null, "electronic_polarisability_Å3_per_formula_unit": null, "static_permittivity_tensor": null, "electronic_permittivity_tensor": null, "born_charges_e": null, "infrared_active_frequencies_cm-1": null, "permittivity_that_each_adds": null, "other_optical_frequencies_cm-1": null, "highest_polar_longitudinal_frequency_cm-1": null}, "ground_state": {"method": "r²SCAN+rVV10", "program": "dft", "energy_above_hull_meV_per_atom": 0, "magnetic_order": "none"}, "notes_on_the_results": {"notes": ["The numbers that follow are only as calculated, and are too unsure to count as results. In r²SCAN+rVV10 the least direct gap is only 0.21 eV, under our limit of 0.3 eV, below which the response to a field may not be converged.", "Electronic permittivity ε∞, with the ions held: 14.36 along b, and from 9.17 to 10.15 in the plane of a and c, with a mean of 11.23. Well below the gap and above the vibrations, the mean gives a refractive index of 3.351, and the birefringence is 0.761. The least direct gap is only 0.21 eV in r²SCAN+rVV10, whose gaps are usually too narrow, so the electronic permittivity and the figures that grow with it may be too large. In our tests r²SCAN's ε∞ was 7% above measurement in GaAs, but 29% in Cu₂O, whose band edge has d states.", "Born charges in e, as means over directions, with their range over an element's sites: Ba +2.58 to +2.98, Cd +1.99, Sb −3.60 to −1.97, O −3.43.", "The static permittivity is too unsure to count as a result. A polar vibration, at 19i cm⁻¹, is too near zero to tell whether the crystal would distort, since for such a vibration a real frequency under 20 cm⁻¹ can't be told from an imaginary one. From the electrons and the real vibrations alone, the static permittivity would be 25.6 along b, and from 18.9 to 23.9 in the plane of a and c, with a mean of 22.8. That leaves out a polar vibration that came out imaginary or at zero, so a real crystal's value may be far higher for a field along that vibration's dipole.", "Optical vibrations at Γ, without the longitudinal shift, run from 19i to 296 cm⁻¹, and number 36. The lowest optical vibration's kinetic energy is 68% Ba, 16% O and 11% Sb, and the highest one's 97% O. With the field that a long polar wave brings, the highest frequency in any direction is 331 cm⁻¹.", "By site, the lowest vibration's kinetic energy is 38% Ba1, 25% Ba3 and 16% O.", "The remaining notes are on the crystal's structure and ground state.", "In r²SCAN+rVV10, a gap as narrow as this crystal's is often half the real one, or less."]}, "run_times": {"this_property": ["r²SCAN+rVV10 finite-difference Γ-point phonons with their ground state, 2 runs (13 atoms): 4.3 min (120 k-points) and 11 min (432 k-points) on 16 vCPUs (AMD EPYC).", "r²SCAN DFPT permittivity and Born charges with their ground state (13 atoms, 120 k-points, 480-point k-mesh for the density and further k-points of its own for the field's response): 2.7 min on 16 vCPUs (AMD EPYC).", "Together these used 4.8 vCPU-hours."]}}